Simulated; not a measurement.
{"formula": "BiSbS3", "space_group": "Pnma", "property": "orbital make-up of the electronic states", "method": {"name": "r²SCAN+rVV10, with Löwdin's projections of the states", "program": "our DFT code", "known_error": "In our tests on 61 crystals, our DFT code and VASP agreed within 0.05 eV on a centre and 1 point on a share nine times in ten, but another choice of orbitals often changes a share by 10 to 60% of itself, and typically moves a centre by 0.1 eV, or by 0.3 for an early metal's d and 0.7 for a metal's p."}, "notes": ["Our DFT code projects the states on free atoms' orbitals, made orthogonal by Löwdin's method, and our own script averages over energy, so counts and shares are approximate.", "A shell's centre is the mean energy of the middle 80% of its filled states, over all its element's atoms, and its marks are the means around their 10% and 90% points. Its count includes its share of the bonds, so a formally empty shell has one too.", "Energies are from the valence-band top, and states are counted down to −17 eV. A shell may have gaps between its marks, so its centre is a mean and needn't be a level. Weight in a distant band can pull a mark far out, and the centre too.", "The shares of the highest filled and the lowest empty state are means over any states that are degenerate with them. Those within 0.3 eV can differ, since a flatter band nearby can outweigh that state.", "The rest of the states lies in shells that aren't named, such as most elements' outer s, or in no orbital, as between the atoms.", "These states are calculated without spin–orbit coupling, which would split Bi 6p and Sb 5p.", "The remaining notes are on the crystal's structure and ground state.", "Without spin–orbit coupling, the gap in r²SCAN+rVV10 of a compound of Pb, Bi or Po can be far wider than the real one, as it is in PbTe and Bi₂Te₃.", "With spin–orbit coupling a gap in r²SCAN+rVV10 is usually too narrow, so it needn't be nearer the real one than the gap without."], "values": {"filled_shells": {"Bi 6s": {"electrons_per_atom": 1.9, "centre_eV": -9.96, "lower_mark_eV": -13.6, "upper_mark_eV": -3.2}, "Bi 6p": {"electrons_per_atom": 2.2, "centre_eV": null, "lower_mark_eV": null, "upper_mark_eV": -1.6}, "Sb 5s": {"electrons_per_atom": 1.9, "centre_eV": -7.85, "lower_mark_eV": -13.1, "upper_mark_eV": -0.8}, "Sb 5p": {"electrons_per_atom": 2.4, "centre_eV": null, "lower_mark_eV": null, "upper_mark_eV": -1.4}, "S 3p": {"electrons_per_atom": 4.6, "centre_eV": -2.31, "lower_mark_eV": -5.5, "upper_mark_eV": -0.5}}, "shares_within_0.3_eV_of_the_valence_band_top_percent": {"S 3p": 76, "Sb 5s": 11, "Sb 5p": 6, "Bi 6s": 2, "Bi 6p": 2, "the rest": 2}, "shares_within_0.3_eV_of_the_conduction_band_bottom_percent": {"Bi 6p": 40, "Sb 5p": 26, "S 3p": 13, "Sb 5s": 1, "Bi 6s": 1, "the rest": 20}, "shares_of_the_highest_filled_state_percent": {"S 3p": 77, "Sb 5s": 11, "Sb 5p": 4, "Bi 6s": 2, "Bi 6p": 2, "the rest": 3}, "shares_of_the_lowest_empty_state_percent": {"Bi 6p": 39, "Sb 5p": 31, "S 3p": 9, "the rest": 21}}, "structure": {"cell": {"a": 11.317, "b": 3.932, "c": 11.14}, "sites": [["Bi", "4c", 0.0083, 0.25, 0.1695], ["Sb", "4c", 0.3481, 0.25, 0.9595], ["S", "4c", 0.0501, 0.25, 0.624], ["S", "4c", 0.2069, 0.25, 0.3097], ["S", "4c", 0.3775, 0.25, 0.56]], "relaxed_in": "r²SCAN+rVV10", "starting_structure": "a calculated one from the Materials Project"}, "ground_state": {"method": "r²SCAN+rVV10", "program": "our DFT code", "energy_above_hull_meV_per_atom": 2, "magnetic_order": "none"}, "notes_on_the_results": {"notes": ["Part of Bi 6p lies far down, among the s bands, which pull its lower mark down to −12.1 eV, and can pull its centre too, which comes out at −4.16 eV, so neither is given as a value.", "Part of Sb 5p lies far down, among the s bands, which pull its lower mark down to −12.1 eV, and can pull its centre too, which comes out at −4.20 eV, so neither is given as a value."]}, "run_times": {"this_property": ["Our DFT code, r²SCAN+rVV10 single point with density of states (20 atoms, 63 k-points, 350-point k-mesh for the density of states): 31 s on 16 vCPUs (AMD EPYC)."]}}